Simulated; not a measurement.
{"formula": "BaVSi2O7", "space_group": "I4/m", "property": "band gap", "method": {"name": "HSE06, without phonons or spin–orbit coupling", "program": "dft", "known_error": "In our tests on seven magnetic oxides of Ti or V, HSE06's gap was 0.9 to 2.2 eV wider than the measured one."}, "notes": ["Excitations within a partly filled d shell can absorb light far below this gap.", "Coordinates of k are in the reciprocal axes of the conventional cell.", "The remaining notes are on the crystal's structure and ground state.", "A real form can lie above another if it is made at high pressure or temperature. DFT can also misrank two forms, as r²SCAN puts rutile above anatase, and hcp Co above bcc.", "r²SCAN+U can choose the wrong magnetic order, or give one to a crystal that really has none.", "A U can give moments to a compound with one d electron that really has none, as it does the metal SrVO₃, and VO₂, whose ions really pair."], "values": {"band_gap_eV": 4.19, "gap_type": "direct", "valence_top_at": "zone-boundary point k = (0, 0, 1)", "conduction_bottom_at": "zone-boundary point k = (0, 0, 1)", "least_direct_gap_eV": 4.19, "sizes_of_the_largest_moments_within_atomic_spheres_μB": {"V": 0.69}}, "structure": {"cell": {"a": 7.063, "c": 11.456}, "sites": [["Ba", "4d", 0, 0.5, 0.25], ["V", "4e", 0, 0, 0.1602], ["Si", "8h", 0.2586, 0.2917, 0], ["O", "4e", 0, 0, 0.3002], ["O", "8h", 0.2288, 0.5202, 0], ["O", "16i", 0.1624, 0.2139, 0.1183]], "relaxed_in": "r²SCAN+U (U = 1 eV on V)", "starting_structure": "a calculated one from the Materials Project"}, "ground_state": {"method": "r²SCAN+U", "program": "dft", "energy_above_hull_meV_per_atom": 10, "band_gap_eV": 2.53, "magnetic_order": "antiferromagnetic"}, "notes_on_the_results": {"notes": ["The remaining notes are on the crystal's structure and ground state.", "The crystal lies 10 meV per atom above another structure of this formula, one from the Materials Project in space group Cmcm."]}, "run_times": {"this_property": ["HSE06 single point with band energies (22 atoms, 3×3×3 k-mesh, bands at 4 k-points, spin-polarised): 2.3 min on 16 vCPUs (AMD EPYC)."]}}